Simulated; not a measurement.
{"formula": "Ag3Te2Cl", "space_group": "P-1", "property": "orbital make-up of the electronic states", "method": {"name": "r²SCAN+rVV10, with Löwdin's projections of the states", "program": "our DFT code", "known_error": "In our tests on 61 crystals, our DFT code and VASP agreed within 0.05 eV on a centre and 1 point on a share nine times in ten, but another choice of orbitals often changes a share by 10 to 60% of itself, and typically moves a centre by 0.1 eV, or by 0.3 for an early metal's d and 0.7 for a metal's p."}, "notes": ["Our DFT code projects the states on free atoms' orbitals, made orthogonal by Löwdin's method, and our own script averages over energy, so counts and shares are approximate.", "A shell's centre is the mean energy of the middle 80% of its filled states, over all its element's atoms, and its marks are the means around their 10% and 90% points. Its count includes its share of the bonds, so a formally empty shell has one too.", "Energies are from the valence-band top, and states are counted down to −12 eV, or −17 for Te 5s, Te 5p and Cl 3p. A shell may have gaps between its marks, so its centre is a mean and needn't be a level. Weight in a distant band can pull a mark far out, and the centre too.", "The shares of the highest filled and the lowest empty state are means over any states that are degenerate with them. Those within 0.3 eV can differ, since a flatter band nearby can outweigh that state.", "The rest of the states lies in shells that aren't named, such as most elements' outer s, or in no orbital, as between the atoms. Most metals' empty p shells aren't projected on, so their neighbours' counts and shares take in part of that weight.", "These states are calculated without spin–orbit coupling, which would split Te 5p.", "The remaining notes are on the crystal's structure and ground state.", "r²SCAN+rVV10 puts Cu's and Ag's filled d levels too high, so such a compound's gap is typically 0.6 to 1.1 eV too narrow, and can close."], "caution": "The crystal's structure or ground state is in some doubt; see the notes after the results.", "values": {"filled_shells": {"Ag 4d": {"electrons_per_atom": 9.9, "centre_eV": -4.14, "lower_mark_eV": -5.3, "upper_mark_eV": -2.8}, "Te 5s": {"electrons_per_atom": 1.8, "centre_eV": -11.67, "lower_mark_eV": -12.8, "upper_mark_eV": -7.6}, "Te 5p": {"electrons_per_atom": 4.4, "centre_eV": -3.18, "lower_mark_eV": -5.7, "upper_mark_eV": -0.8}, "Cl 3p": {"electrons_per_atom": 5.6, "centre_eV": -4.19, "lower_mark_eV": -5.8, "upper_mark_eV": -2.0}}, "shares_within_0.3_eV_of_the_valence_band_top_percent": {"Te 5p": 66, "Ag 4d": 19, "Cl 3p": 6, "Te 5s": 1, "the rest": 8}, "shares_within_0.3_eV_of_the_conduction_band_bottom_percent": {"Te 5p": 45, "Te 5s": 13, "Ag 4d": 7, "Cl 3p": 5, "the rest": 31}, "shares_of_the_highest_filled_state_percent": {"Te 5p": 61, "Ag 4d": 19, "Cl 3p": 7, "Te 5s": 1, "the rest": 12}, "shares_of_the_lowest_empty_state_percent": {"Te 5p": 35, "Te 5s": 15, "Ag 4d": 7, "Cl 3p": 3, "the rest": 39}}, "structure": {"cell": {"a": 6.4, "b": 6.71, "c": 8.278, "alpha": 113.52, "beta": 107.19, "gamma": 94.03}, "sites": [["Ag", "2i", 0.0626, 0.2002, 0.3046], ["Ag", "2i", 0.3654, 0.5785, 0.1052], ["Ag", "2i", 0.3947, 0.9503, 0.7297], ["Te", "2i", 0.1927, 0.8345, 0.3576], ["Te", "2i", 0.1851, 0.4805, 0.7223], ["Cl", "2i", 0.2872, 0.1507, 0.0641]], "relaxed_in": "r²SCAN+rVV10", "starting_structure": "a calculated one from the Alexandria database"}, "ground_state": {"method": "r²SCAN+rVV10", "program": "our DFT code", "energy_above_hull_meV_per_atom": 60, "magnetic_order": "none"}, "notes_on_the_results": {"notes": ["The remaining notes are on the crystal's structure and ground state.", "The crystal's relaxation moved far from the starting structure."]}, "run_times": {"this_property": ["Our DFT code, r²SCAN+rVV10 single point with density of states (12 atoms, 100 k-points, 720-point k-mesh for the density of states): 89 s on 16 vCPUs (Intel Xeon)."]}}